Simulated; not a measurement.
{"formula": "CeGa", "space_group": "Cmcm", "property": "magnetic ground state among collinear orders", "method": {"name": "r²SCAN", "program": "dft", "known_error": "On compounds of Ce, Yb and the actinides in our tests, it told rightly whether a magnet has a net moment or is an antiferromagnet in 29 of 41, and gave moments to 30 of 43 that have no magnetic order."}, "notes": ["The moments are spins alone, and a site's is that within a sphere whose radius is about 0.4 of its atom's shortest bond.", "The polarisation is averaged over about 0.1 eV.", "r²SCAN leaves the 4f electron of trivalent Ce at the Fermi level, which can make an insulator a metal. A partly filled 4f shell has several states in r²SCAN, and a calculation can end in one that is up to 0.1 eV per atom above the lowest.", "r²SCAN can give a metal moments that are too large, or that the real one lacks, and can choose the wrong order.", "The moment on Ce is the spin alone, without the orbital moment, which opposes the spin and is usually larger."], "caution": "Some of these results are doubtful; see the notes after them.", "structure": {"cell": {"a": 4.478, "b": 11.274, "c": 4.176}, "sites": [["Ce", "4c", 0, 0.1423, 0.25], ["Ga", "4c", 0, 0.4319, 0.25]], "relaxed_in": "r²SCAN", "starting_structure": "a calculated one from the Materials Project"}, "values": {"magnetic_order": "ferromagnetic", "kind_of_order_is_decided_in_this_method": false, "net_moment_μB_per_formula_unit": 1.24, "magnetisation_T": 0.27, "site_moments_μB": {"Ce": 1.01}, "spin_polarisation_at_fermi_level_percent": 58, "list_of_orders": [{"order": "parallel spins", "energy_meV_per_magnetic_atom": 0}, {"order": "spins opposed in all of the Ce–Ce pairs at 3.83 Å and none at 3.91 Å", "energy_meV_per_magnetic_atom": 0.6}, {"order": "spins opposed in all of the Ce–Ce pairs at 3.83 Å and half at 3.91 Å", "energy_meV_per_magnetic_atom": 11.8}, {"order": "spins opposed in none of the Ce–Ce pairs at 3.83 Å and half at 3.91 Å", "energy_meV_per_magnetic_atom": 11.9}]}, "ground_state": {"method": "r²SCAN", "program": "dft", "energy_above_hull_meV_per_atom": 0}, "notes_on_the_results": {"notes": ["By their coarse meshes of k-points, the list's energies can be several meV off.", "Learned potentials relaxed some other structures of this formula and put them higher, and DFT didn't calculate them, so one may still be lower.", "The magnetic order is undecided, since the lowest states are too close to rank with confidence. One of them has opposed spins and no net moment, and the values are for another.", "This is the lowest state found from 11 collinear starts. The list's distances and energies, per Ce, are from rougher runs with fewer k-points, on the structure relaxed from parallel spins. With the two compared states relaxed and with the full k-points, the best other state lies 0.9 meV per Ce higher. The list leaves out further states, from +13.8 up."]}}